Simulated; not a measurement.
{"film": "amorphous SiO₂ with one OH group to six Si", "gas": "Kr", "method": "Plane-wave PAW DFT in VASP 6.6.1, at Γ, in fixed periodic cells with one neutral molecule or atom of the gas. The learned potential PET-MAD-S 1.6, with D3, proposed the sites and paths, and chose the optimiser's steps. Any structure here was then relaxed on r²SCAN+rVV10's own forces, with a cutoff of 400 eV and VASP's standard PAW datasets for most non-metals. Those settings also gave the vibrations, and leave multiple bonds such as N₂'s about 1% too long. Energies are single points at those structures, with more accurate datasets and a cutoff of 600 eV, in r²SCAN+rVV10, rev-vdW-DF2, PBE0-D3(BJ) and r²SCAN. The last lacks long-range dispersion, and any of them may prefer another site or path than the first's. Spin is assumed to be absent. Energies have no zero-point or thermal term, unless they say so.", "cells": "The film is modelled by 5 periodic cells, with no surface, which were chosen from 12 for a low energy and a wide gap. Each was built from chosen groups, with no dangling bond, by Wooten, Winer and Weaire's bond switching on our own rough springs, at a chosen 2.15 g/cm³, so its chemistry is assumed, and a deposited film has more defects. The learned potential PET-MAD-S 1.6 then relaxed each, with or without a brief anneal, and kept whichever of 60 or more local disturbances lowered it, and r²SCAN+rVV10 relaxed it to zero stress. This case tried 5 of them, with their atoms relaxed again in VASP.", "check_against_measurements": "This case has no verdict of its own. r²SCAN+rVV10's medians, with zero-point energy, were compared with measurements by marks that were set beforehand. For He, Ne, H₂, O₂, Ar and N₂ in plain, melt-quenched amorphous SiO₂ they're 0.07 eV from silica glass's heats of solution on average, and five bind too strongly. That passes the mark of 0.1 eV, but is 64% of their mean size, so it shows little more than that they're small. SiO₂ of ordinary density that was built by bond switching does the same.", "known_errors": "These are in r²SCAN+rVV10, with percentages of the values' mean size. A case's cells scatter by 0.12 eV (33%) on average, as a standard deviation, so a median of five is itself rough. In cells of 22 films, nearly all of light elements, eight k-points, relaxing at the final settings, or single points in a second code (our DFT code) each moved the value by at most 0.006 eV (under 2%) on average, as did eight copies of the cell with one molecule, in the learned potential. A harder search from another seed found a site more than 0.05 eV lower in 1 of 30 cells, by 0.38 eV (57% of that one).", "film_alone": {"atoms_in_a_cell": {"Si": 36, "O": 75, "H": 6}, "density_g_per_cm3": 2.19, "median_gap_at_Γ_eV": {"r²SCAN+rVV10": 6.13, "rev-vdW-DF2": 5.36, "PBE0-D3(BJ)": 8.2, "r²SCAN": 6.26}}, "definitions": "A cell's energy of solution is that of moving one molecule or atom from the vacuum to the lowest site found in that cell, and is negative where it binds. The gas has to stay whole, with no new covalent bond, though it may bind to a metal's ion, and H₂O, NH₃, HF and H₂ to any cation. The potential relaxed it from dozens of starts in each cell, and r²SCAN+rVV10 from the lowest few of those. A real film also has rare sites that cells so small lack, which could hold the first of a gas more tightly. The gas's vibrations are harmonic, with the film held. One whose force constant is negative or under 0.05 eV/Å² is listed as soft, and is raised to that wherever it's used. The film's strain energy is that of its atoms as they stand, with the gas taken away, minus the relaxed film's. Two of the film's atoms count as bonded up to 0.33 Å beyond their covalent radii's sum, but not a metal to a metal, Si or Ge, nor two cations that only share an edge. A bond is listed as broken or made only if their distance also changes by more than 0.5 Å.", "cells_with_a_value": 5, "median_energy_of_solution_eV": {"r²SCAN+rVV10": -0.3, "rev-vdW-DF2": -0.27, "PBE0-D3(BJ)": -0.29, "r²SCAN": -0.05}, "methods_with_dispersion_agree": {"on_the_sign": true, "spread_eV": 0.03, "as_a_percent_of_r²SCAN+rVV10's": 10}, "r²SCAN+rVV10's_median_with_the_gas's_zero-point_energy_eV": -0.29, "by_cell": {"cell 1": {"energy_above_the_free_gas_eV": {"r²SCAN+rVV10": -0.3, "rev-vdW-DF2": -0.27, "PBE0-D3(BJ)": -0.29, "r²SCAN": -0.05}, "r²SCAN+rVV10": {"zero-point_energy_above_the_free_gas's_eV": 0.01, "gas's_wavenumbers_per_cm": [30, 50, 50], "nearest_contacts_Å": "Kr···O 3.29, Kr···O 3.34, Kr···O 3.38, Kr···O 3.42, Kr···O 3.46, Kr···O 3.56", "gas's_Bader_charge": 0.01, "from_its_centre_to_the_untouched_film's_nearest_atom_Å": 3.26, "film's_largest_move_Å": "O 0.04", "film's_strain_energy_eV": 0.0, "film's_bonds_changed": "none", "film's_atoms_within_4_Å_of_that_centre": "O -1.90 2.42 1.15; O 0.49 -2.05 2.59; O -2.16 -1.40 -2.19; O 1.06 1.00 -3.10; O 2.42 -1.10 -2.22; O 2.76 -0.67 2.14; O -1.35 2.15 -2.83; O 3.44 1.59 0.91; O -3.08 -2.49 -0.03; O -3.25 2.04 -1.10"}}, "cell 2": {"energy_above_the_free_gas_eV": {"r²SCAN+rVV10": -0.36, "rev-vdW-DF2": -0.35, "PBE0-D3(BJ)": -0.36, "r²SCAN": -0.12}, "r²SCAN+rVV10": {"zero-point_energy_above_the_free_gas's_eV": 0.01, "gas's_wavenumbers_per_cm": [20, 30, 50], "nearest_contacts_Å": "Kr···O 3.50, Kr···H 3.51, Kr···O 3.51, Kr···O 3.51, Kr···O 3.56, Kr···O 3.60", "gas's_Bader_charge": 0.01, "from_its_centre_to_the_untouched_film's_nearest_atom_Å": 3.48, "film's_largest_move_Å": "O 0.04", "film's_strain_energy_eV": 0.0, "film's_bonds_changed": "none", "film's_atoms_within_4_Å_of_that_centre": "O 1.91 -2.91 0.28; H 2.54 -2.32 0.71; O 1.92 -0.01 -2.94; O 0.75 2.32 2.53; O -3.53 -0.45 0.09; O -2.92 2.09 -0.05; O -0.11 -1.73 -3.20; O -2.54 -0.61 2.57; O 2.23 2.90 -1.10; O -0.57 -3.21 2.22; O -1.07 3.60 1.19; Si -3.78 0.92 -0.73; O -1.87 1.91 2.93"}}, "cell 3": {"energy_above_the_free_gas_eV": {"r²SCAN+rVV10": -0.24, "rev-vdW-DF2": -0.16, "PBE0-D3(BJ)": -0.19, "r²SCAN": 0.04}, "r²SCAN+rVV10": {"zero-point_energy_above_the_free_gas's_eV": 0.01, "gas's_wavenumbers_per_cm": [50, 50, 90], "nearest_contacts_Å": "Kr···O 3.15, Kr···O 3.17, Kr···O 3.37, Kr···O 3.39, Kr···O 3.40, Kr···O 3.43", "gas's_Bader_charge": 0.02, "from_its_centre_to_the_untouched_film's_nearest_atom_Å": 3.0, "film's_largest_move_Å": "O 0.16", "film's_strain_energy_eV": 0.03, "film's_bonds_changed": "none", "film's_atoms_within_4_Å_of_that_centre": "O 0.04 -1.09 2.96; O 0.32 1.99 -2.44; O -2.76 -1.43 -1.30; O 2.10 -0.91 -2.50; O -1.24 1.32 2.87; O -1.79 0.44 -2.90; O 1.06 -3.06 -1.26; O 1.61 2.48 1.95; O 2.21 -2.19 1.77; O 3.58 -0.19 -0.51; O -2.51 -2.43 1.10; Si 1.65 -1.31 3.00; Si -1.12 -0.14 3.56; O 1.88 3.18 -0.63; Si 1.34 -2.30 -2.64; Si -3.11 -0.12 -2.16; O 2.31 0.15 3.01; Si 1.77 2.64 -2.16; Si -1.07 1.86 -3.27; O -0.09 -2.05 -3.35; Si 3.34 0.02 -2.10; O -3.67 1.06 -1.18"}}, "cell 4": {"energy_above_the_free_gas_eV": {"r²SCAN+rVV10": -0.34, "rev-vdW-DF2": -0.33, "PBE0-D3(BJ)": -0.35, "r²SCAN": -0.11}, "r²SCAN+rVV10": {"zero-point_energy_above_the_free_gas's_eV": 0.01, "gas's_wavenumbers_per_cm": [20, 30, 40], "nearest_contacts_Å": "Kr···O 3.55, Kr···O 3.55, Kr···O 3.60, Kr···O 3.64, Kr···O 3.66, Kr···O 3.75", "gas's_Bader_charge": 0.01, "from_its_centre_to_the_untouched_film's_nearest_atom_Å": 3.53, "film's_largest_move_Å": "O 0.03", "film's_strain_energy_eV": 0.0, "film's_bonds_changed": "none", "film's_atoms_within_4_Å_of_that_centre": "O 3.37 0.70 -0.87; O -2.62 1.24 2.05; O -1.56 -0.86 -3.13; O 0.67 -3.45 -0.96; O -0.25 1.90 3.12; O 0.87 -1.88 -3.12; O 2.00 2.91 -1.31; O -3.87 0.65 -0.25; O 2.05 -2.16 2.59; H -3.03 1.56 -2.04; O 1.77 0.28 3.56"}}, "cell 5": {"energy_above_the_free_gas_eV": {"r²SCAN+rVV10": -0.23, "rev-vdW-DF2": -0.14, "PBE0-D3(BJ)": -0.18, "r²SCAN": 0.04}, "r²SCAN+rVV10": {"zero-point_energy_above_the_free_gas's_eV": 0.01, "gas's_wavenumbers_per_cm": [30, 70, 80], "nearest_contacts_Å": "Kr···O 3.23, Kr···O 3.27, Kr···O 3.28, Kr···O 3.29, Kr···O 3.35, Kr···O 3.36", "gas's_Bader_charge": 0.02, "from_its_centre_to_the_untouched_film's_nearest_atom_Å": 3.16, "film's_largest_move_Å": "O 0.13", "film's_strain_energy_eV": 0.03, "film's_bonds_changed": "none", "film's_atoms_within_4_Å_of_that_centre": "O 0.08 2.74 1.71; O -0.61 -1.56 2.81; O -0.66 1.58 -2.79; O 1.89 1.43 -2.27; O 0.90 0.49 3.18; O -2.05 -2.66 -0.23; O -0.10 -2.58 -2.17; O -2.30 -1.16 -2.38; Si -1.68 -2.53 -1.81; O 2.34 -1.56 -2.14; Si 0.84 -1.13 3.35; Si 0.77 1.12 -3.39; O 1.95 -1.89 2.50; H -3.30 0.73 1.54; O 0.57 -0.46 -3.65; Si 1.05 -1.86 -3.06; O -3.05 -1.31 1.72; Si 0.89 2.08 2.98; O 3.13 -2.26 0.27; O 3.72 1.23 -0.45"}}}, "run_times": ["r²SCAN+rVV10 relaxation and vibrations of the free gas, in VASP (1 atoms): 47 s on 16 vCPUs (AMD EPYC).", "single points in r²SCAN+rVV10, then rev-vdW-DF2, then r²SCAN, then PBE0-D3(BJ), in VASP, 16 runs (1 to 118 atoms): 177 to 1,862 s each on 16 vCPUs (AMD EPYC, Intel Xeon).", "r²SCAN+rVV10 relaxation of the film alone, in VASP, 10 runs (117 atoms): 204 to 1,087 s each on 16 vCPUs (AMD EPYC, Intel Xeon).", "the search for sites and paths with the learned potential PET-MAD-S 1.6, 5 runs (118 atoms): 1,289 to 3,413 s each on 16 vCPUs (AMD EPYC).", "r²SCAN+rVV10 relaxation of the gas at a site, in VASP, 14 runs (118 atoms): 154 to 847 s each on 16 vCPUs (AMD EPYC, Intel Xeon).", "r²SCAN+rVV10 search for the saddle at a top, in VASP, 16 runs (118 atoms): 331 to 962 s each on 16 vCPUs (AMD EPYC, Intel Xeon).", "r²SCAN+rVV10 relaxations from both sides of the highest top, in VASP, 5 runs (118 atoms): 1,231 to 2,331 s each on 16 vCPUs (AMD EPYC, Intel Xeon).", "single points in r²SCAN+rVV10, in VASP, 10 runs (117 atoms): 238 to 520 s each on 16 vCPUs (AMD EPYC, Intel Xeon).", "r²SCAN+rVV10 vibrations of the gas in the held film, in VASP, 10 runs (118 atoms): 396 to 1,147 s each on 16 vCPUs (AMD EPYC, Intel Xeon)."]}